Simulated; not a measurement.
{"property": "capture of carriers at a defect's level", "host": "zinc-blende GaSb", "formula": "GaSb", "space_group": "F-43m", "defect": "Cr on a site of Ga", "symbol": "Cr_Ga", "level": "(0/-1)", "series": ["Capture at the levels of Cr_Ga in zinc-blende GaSb", "Capture at the (0/-1) level of Cr_Ga in zinc-blende GaSb, alone and with a neighbouring defect", "Capture at the (0/-1) level of defects on a site of Ga in zinc-blende GaSb", "Capture at the (0/-1) level of Cr on a cation's site, in several hosts"], "method": "Every value is calculated by DFT, and not measured, in our plane-wave PAW DFT code. Each is under its method's name: the screened hybrid HSE06; DD-r²SCAN, which is r²SCAN with a share of 1/ε∞ = 0.072 of unscreened exact exchange; the middle-range hybrid HISS; or plain r²SCAN, whose gap is too narrow. The cell has 216 sites, on r²SCAN's lattice, with one mean-value k-point and smooth cutoffs centred on 390 eV (HSE06 and HISS) and 480 eV (DD-r²SCAN and r²SCAN). The defect's runs and the band edges take large frozen cores for Sb. Each charge's start came from a search of many sites, shapes and spins in r²SCAN and HSE06. HSE06 relaxed those starts. To find two states that a downhill path joins, one charge's structure is then given the other charge and relaxed. Each method relaxed both states at those spins, and followed each along the line through the minima, with closed shells kept unpolarised. Lower electronic states were searched for at both minima's structures, and not at the other points. The points take a looser SCF tolerance than the default, which moved a test's energy by under 0.2 meV. Where the carrier leaves its orbital on the defect, the difference of the two curves is extended as a straight line. Levels have Kumagai and Oba's correction (Phys. Rev. B 89, 195205), and count from that method's own band edges. The ions beyond the cell are added, as a second vibration that a point charge displaces, to the relaxation energies, Huang–Rhys factors, light, barriers and cross-sections. Cross-sections follow Alkauskas, Yan and Van de Walle (Phys. Rev. B 90, 075202), on each method's anharmonic curves. All take HSE06's electron–phonon coupling with the bands within 26 meV of the edge, uncorrected for the cell's charge, and a point charge's Sommerfeld factor at HSE06's harmonic mean mass. That analysis is by our own code. There is no spin–orbit coupling, dispersion term, vibrational entropy or narrowing of the gap by vibrations.", "lab_check": {"result": "This kind missed most of the marks that were set before it was compared with measurements. Only its levels passed. The figures are HSE06's, mostly for Si, Ge and GaN, and no gate oxide or silicon nitride was checked.", "levels": "Passed in HSE06 and DD-r²SCAN, and missed in the other two. 55 of 57 were found, and missed by 0.13 eV on average (10% of the gap), and by up to 0.67. DD-r²SCAN's missed by 0.13, HISS's by 0.18 and r²SCAN's by 0.28. Differences within a host missed by 0.14 eV, which is 90% of their mean size, though those over 0.2 eV had the right sign in 93% of pairs. The only three in oxides (Ga₂O₃ and ZnO) were all about 0.4 eV too shallow (34 to 71% of their depth). HSE06's gaps of GaN and AlN are 8% too narrow, and the other hybrids' 5 to 16% too wide. Oxides' gaps may be further off.", "relaxation_energies": "Missed. 20 were too large by 0.17 eV on average (53% of the measured mean), as an offset and not a factor, and the other hybrids' were larger still. In GaN about 0.07 eV of that comes from how the measured ones are defined. Changes within a host were good to 28%, and those over 0.1 eV had the right sign in 96% of pairs. Ten phonon energies were 37% too low, largely as they leave out the ions beyond the cell.", "light": "Missed. All 16 energies were too low, by 0.45 eV on average (17%; DD-r²SCAN's missed by 12% and HISS's by 11%) and by up to 1.3 in ZnO, though changes over 0.2 eV within a host all had the right sign. Ten widths in GaN were within 11% on average, but their order was unreliable.", "cross_sections": "Missed badly. 30 of 44 got a value. The 16 that release under three times their relaxation energy were off by a median factor of 10, and by up to 10⁵. The other 14 were off by a median factor of about 6,000, and by up to 10¹⁰ or more, nearly all too low, as were all 7 at attractive centres.", "barriers": "Missed. The cross-sections' own had a value for only 11, which missed by 0.02 eV on average, or as much as their size. Of the 16 classical barriers on the curves, 8 were under 0.1 eV, and the rest were 0.12 to 2.3 eV. So a high barrier or a small cross-section here doesn't show that the real capture is slow."}, "known_error": "A random sample, of 69 levels of 25 defects, was repeated in HSE06 in a cell about twice as large, at one k-point. In gaps over 2 eV the levels moved by 0.3% of the gap on average, the relaxation energies by 1.5% of their mean and the barriers by 5% of theirs. In narrower gaps those were 1.3%, 7% and 27%, the last mostly in a few cases. Cross-sections typically moved under twofold, but at worst by over 10⁵ (in Ge). By the later, fuller set of those repeats, about one in nine distances between the minima, and one in seven Huang–Rhys factors, moved by 10% or more. Searching 26 crossings in all coordinates changed their barriers by about 20% of their mean, and lowered 5 by over 0.1 eV. In a small cell, VASP's HSE06 repeated 172 sums of the two relaxation energies to 0.3% of their mean in the wider gaps, and to 0.5% in the narrower. In one more it ended in another electronic state, and was 55% higher. A barrier that rests on an extended curve is rough. Searching 47 defects again, with three times the random moves, found a state that was over 0.1 eV lower at 5 of their 154 stable charges (3%), all in oxides.", "definitions": "Q is the mass-weighted distance along the straight line from the higher charge's minimum (x = 0) to the lower's (x = 1). A charge's relaxation energy is its energy at the other's structure above its own minimum. Its phonon energy is from the cell's curvature along Q about that minimum, and its Huang–Rhys factor counts the phonons in its relaxation. A barrier on the curves is the least classical energy at which the two states meet, with the carrier at its band's edge. Tunnelling or a crossing off the line can make a real activation energy far lower, and a repulsive centre's field adds to it. Marcus's is (released − λ)²/4λ, for the mean relaxation energy λ, where the two are within twofold. A capture is inverted if it releases more than the final charge's relaxation energy. Light's energies are vertical ones, between the level and that band's edge. They're given where they lie in the gap and both charges keep the carrier on the defect, and don't show that it glows. A width is at half height, for a Gaussian. It takes one vibration along the line for all those in the cell, and so is narrower than they would give wherever soft and stiff ones both take part. A cross-section is for direct capture by many phonons alone, into one final structure, and is the coefficient over √(3kT/m), with the density-of-states mass. It leaves out capture through excited or hydrogen-like states, other vibrations, Auger capture and light, so a real one can be far larger. The carrier is taken to be in its band, though many oxides trap holes by themselves. A host's atom between the sites, with an empty site beside it, has sometimes just swung aside by about 1 Å, with its bonds whole. A small v is a vacancy.", "notes_with_values_in_HSE06_unless_they_name_another_method": ["Some of these results are doubtful; see the notes after them."], "band_gap_eV": {"HSE06": 0.77, "DD-r²SCAN": 0.71, "HISS": 1.08, "r²SCAN": 0.42}, "level_above_valence_band_eV": {"HSE06": 0.24, "DD-r²SCAN": 0.34, "HISS": 0.16, "r²SCAN": 0.29}, "distance_between_the_minima_u½Å": {"HSE06": 3.58, "DD-r²SCAN": 2.81, "HISS": 3.48, "r²SCAN": 2.7}, "longest_move_of_an_atom_Å": {"HSE06": 0.13, "DD-r²SCAN": 0.1, "HISS": 0.13, "r²SCAN": 0.1}, "part_of_each_relaxation_energy_from_ions_beyond_the_cell_eV": 0.01, "states": [{"charge": 0, "net_spin_μB": 3, "structure_in_HSE06": "One Cr lies on a 4-fold site of Ga, with 4 Sb at 2.67 to 2.68 Å.", "relaxation_is_a_rough_one_from_an_extended_curve_in": "HISS", "relaxation_energy_eV": {"HSE06": 0.09, "DD-r²SCAN": 0.07, "HISS": 0.09, "r²SCAN": 0.07}, "phonon_energy_meV": {"HSE06": 8, "DD-r²SCAN": 9, "HISS": 8, "r²SCAN": 8}, "Huang_Rhys_factor": {"HSE06": 11.0, "DD-r²SCAN": 8.1, "HISS": 11.0, "r²SCAN": 7.4}}, {"charge": -1, "net_spin_μB": 4, "structure_in_HSE06": "One Cr lies on a 4-fold site of Ga, with 4 Sb at 2.68 to 2.70 Å.", "relaxation_energy_eV": {"HSE06": 0.09, "DD-r²SCAN": 0.07, "HISS": 0.1, "r²SCAN": 0.07}, "phonon_energy_meV": {"HSE06": 7, "DD-r²SCAN": 9, "HISS": 8, "r²SCAN": 8}, "Huang_Rhys_factor": {"HSE06": 11.0, "DD-r²SCAN": 8.2, "HISS": 11.0, "r²SCAN": 7.4}}], "electron_capture": {"reaction": "Cr_Ga(0) + e⁻ → Cr_Ga(-1)", "centre": "neutral", "energy_released_eV": {"HSE06": 0.53, "DD-r²SCAN": 0.37, "HISS": 0.92, "r²SCAN": 0.13}, "barrier_rests_on_an_extended_curve_in": "HSE06, DD-r²SCAN, HISS and r²SCAN", "barrier_on_the_curves_eV": {"HSE06": 0.66, "DD-r²SCAN": 0.31, "HISS": 2.08, "r²SCAN": 0.02}, "Marcus's_barrier_eV": {"HSE06": 0.55, "DD-r²SCAN": 0.3, "HISS": 1.78, "r²SCAN": 0.02}, "emitted_light_eV": {"HSE06": 0.44, "DD-r²SCAN": 0.3, "HISS": 0.82, "r²SCAN": 0.07}, "its_width_at_0_K_eV": {"HSE06": 0.06, "DD-r²SCAN": 0.06, "HISS": 0.07}, "absorbed_light_that_frees_the_carrier_eV": {"HSE06": 0.62, "DD-r²SCAN": 0.44, "r²SCAN": 0.2}, "doubts_on_the_cross_section": "In HSE06 the capture releases over three times its relaxation energy, where one vibration gives far too little, and other routes usually take over. The coupling along the line is very weak, as it is where symmetry forbids it, so other vibrations, or a band just past the edge, may carry the capture. The coupling is that of one of several orbitals of nearly the same energy, so the carrier's own may differ.", "direct_multiphonon_cross_section_at_300_K_cm²": {"HSE06": "under 1e-24", "DD-r²SCAN": 1.9e-24, "HISS": "under 1e-24", "r²SCAN": 3.2e-21}, "in_HSE06": {"coupling_eV_per_u½Å": 0.0, "coupling_taken_at": "Cr_Ga(0)", "Sommerfeld_factor_at_300_K": 1.0}}, "hole_capture": {"reaction": "Cr_Ga(-1) + h⁺ → Cr_Ga(0)", "centre": "attractive", "energy_released_eV": {"HSE06": 0.24, "DD-r²SCAN": 0.34, "HISS": 0.16, "r²SCAN": 0.29}, "barrier_rests_on_an_extended_curve_in": "HSE06, DD-r²SCAN, HISS and r²SCAN", "barrier_on_the_curves_eV": {"HSE06": 0.08, "DD-r²SCAN": 0.25, "HISS": 0.02, "r²SCAN": 0.2}, "Marcus's_barrier_eV": {"HSE06": 0.06, "DD-r²SCAN": 0.23, "HISS": 0.01, "r²SCAN": 0.19}, "emitted_light_eV": {"HSE06": 0.15, "DD-r²SCAN": 0.26, "r²SCAN": 0.22}, "its_width_at_0_K_eV": {"HSE06": 0.06, "DD-r²SCAN": 0.06, "r²SCAN": 0.06}, "absorbed_light_that_frees_the_carrier_eV": {"HSE06": 0.32, "DD-r²SCAN": 0.41, "HISS": 0.26, "r²SCAN": 0.35}, "doubts_on_the_cross_section": "A value over 9.5e-14 cm² passes what s-wave scattering allows at 300 K, so it only shows that the capture is very fast.", "direct_multiphonon_cross_section_at_300_K_cm²": {"HSE06": 2.2e-14, "DD-r²SCAN": 8.7e-17, "HISS": 1.1e-13, "r²SCAN": 4.3e-16}, "its_range_among_the_hybrids_in_decades": 3.1, "in_HSE06": {"coupling_eV_per_u½Å": 0.012, "coupling_taken_at": "Cr_Ga(0)", "Sommerfeld_factor_at_300_K": 3.3, "coefficient_at_300_K_cm³_per_s": 3.9e-07, "cross_section_cm²": {"150 K": 5.9e-15, "450 K": 3.3e-14}, "its_activation_energy_near_300_K_eV": 0.03}}, "agreement_between_methods": {"the_level_lies": {"in the gap's lower half": "HSE06, DD-r²SCAN and HISS", "in the gap's upper half": "r²SCAN"}, "the_lower_barrier_on_the_curves_is": {"the hole's": "HSE06, DD-r²SCAN and HISS", "the electron's": "r²SCAN"}, "the_electron's_capture_is": {"inverted": "HSE06, DD-r²SCAN, HISS and r²SCAN"}, "the_hole's_capture_is": {"inverted": "HSE06, DD-r²SCAN, HISS and r²SCAN"}, "range_of_λ_among_the_hybrids_as_percent_of_its_mean": 24}, "atoms_in_HSE06": {"orbital_that_takes_the_carrier": "By Löwdin's projections at x = 0.5 and one k-point, which can make like atoms differ, it has 26% on Cr1 (mostly d), 15% on Sb3 (mostly p) and 15% on Sb2 (mostly p), and 14% on the half of the atoms that is furthest from the defect.", "bonds_and_near_distances_that_change_most_Å_from_0_to_-1": ["Sb2–Ga1 2.664 → 2.614", "Ga2–Sb3 2.664 → 2.614", "Ga1–Sb5 2.665 → 2.636", "Sb6–Ga2 2.665 → 2.636", "Sb1–Cr1 2.670 → 2.696", "Ga3–Sb6 2.660 → 2.640"], "columns": "atom | place at x = 0, in Å from the defect's middle | move to x = 1, in Å | moments at x = 0 and 1, in μB | Bader charges likewise", "nearest_atoms": ["Cr1 | 0.00 0.00 0.00 | 0.02 -0.07 0.03 | 3.76 3.86 | 0.74 0.76", "Sb1 | -1.54 1.55 -1.54 | 0.01 -0.07 0.00 | 0.01 0.03 | -0.62 -0.57", "Sb2 | 1.60 -1.60 -1.44 | 0.06 0.08 -0.09 | -0.10 0.01 | -0.51 -0.56", "Sb3 | -1.44 -1.60 1.60 | -0.09 0.08 0.06 | -0.11 0.01 | -0.50 -0.56", "Sb4 | 1.60 1.44 1.60 | 0.00 -0.03 0.00 | -0.11 -0.02 | -0.50 -0.52", "Ga1 | 3.09 -0.04 -3.00 | 0.07 -0.01 -0.08 | -0.01 0.01 | 0.44 0.44", "Ga2 | -3.00 -0.04 3.09 | -0.07 -0.01 0.07 | -0.01 0.01 | 0.44 0.44", "Sb5 | 4.63 -1.57 -4.55 | 0.05 -0.01 -0.05 | -0.03 0.01 | -0.43 -0.45", "Sb6 | -4.55 -1.57 4.63 | -0.05 -0.01 0.05 | -0.03 0.01 | -0.43 -0.45", "Ga3 | -6.08 -0.04 6.17 | -0.03 0.00 0.03 | -0.01 0.00 | 0.44 0.44"]}, "curves_in_HSE06": {"columns": "x | Q in u½Å | the cell's energy in eV above its own minimum, of Cr_Ga(0) | of Cr_Ga(-1). Brackets mark a point that the curve leaves out, as one charge's electrons are changing their state there or before it, and a dash one that wasn't obtained.", "points": ["-5.18 | -18.53 | 2.580 | –", "-3.79 | -13.56 | 1.394 | –", "-2.51 | -8.99 | 0.608 | –", "-1.27 | -4.54 | 0.151 | (0.288)", "0.00 | 0.00 | 0.000 | 0.081", "0.25 | 0.90 | 0.005 | 0.046", "0.50 | 1.79 | 0.022 | 0.021", "0.75 | 2.69 | 0.047 | 0.005", "1.00 | 3.58 | 0.082 | 0.000", "2.29 | 8.21 | (0.364) | 0.155", "3.51 | 12.55 | (0.865) | 0.623", "4.68 | 16.77 | – | 1.413", "5.91 | 21.14 | – | 2.605"]}, "host_crystal": {"primitive_cell_Å": ["3.0663 -3.0663 0.0000", "-3.0662 0.0000 -3.0659", "3.0663 3.0663 0.0000"], "supercell_matrix": [[3, 6, 3], [3, 0, 3], [3, 0, -3]], "nearest_image_Å": 18.4, "means_over_directions_in_HSE06": {"optical_permittivity": 13.98, "static_permittivity": 15.2, "mean_longitudinal_optical_phonon_meV": 29}, "masses_of_one_band_and_valley_in_HSE06": {"electron": {"density_of_states": 0.035, "harmonic_mean": 0.035}, "hole": {"density_of_states": 0.45, "harmonic_mean": 0.082}}}, "notes_on_the_results": {"notes_with_values_in_HSE06_unless_they_name_another_method": ["Cr_Ga(0) has opposed moments, and may be a broken-symmetry stand-in for its true spin state.", "In HISS a second electron changes its orbital between the two states, so a real capture probably passes through an excited state.", "In this host bonds that should be equal can come out slightly unequal. "]}, "run_times": ["HSE06 relaxation and search for lower electronic states in our DFT code, 3 runs (216 atoms): 72 to 120 s each on one H100.", "HSE06 in our DFT code: both charges' relaxations, the points of both curves, and the searches for lower electronic states (216 atoms): 725 s on one H100.", "HSE06 relaxation of the perfect supercell, and band edges in the primitive cell, in our DFT code (216 atoms): 27 s on one H100.", "HSE06 electron–phonon couplings with the band edges in our DFT code (216 atoms): 553 s on one H100.", "DD-r²SCAN in our DFT code: both charges' relaxations, the points of both curves, and the searches for lower electronic states (216 atoms): 966 s on one H100.", "DD-r²SCAN relaxation of the perfect supercell, and band edges in the primitive cell, in our DFT code (216 atoms): 20 s on one H100.", "HISS in our DFT code: both charges' relaxations, the points of both curves, and the searches for lower electronic states (216 atoms): 1,086 s on one H100.", "HISS relaxation of the perfect supercell, and band edges in the primitive cell, in our DFT code (216 atoms): 27 s on one H100.", "r²SCAN in our DFT code: both charges' relaxations, the points of both curves, and the searches for lower electronic states (216 atoms): 6,950 s on 32 vCPUs (AMD EPYC 9755).", "r²SCAN relaxation of the perfect supercell, and band edges in the primitive cell, in our DFT code (216 atoms): 95 s on 32 vCPUs (AMD EPYC 9755)."]}